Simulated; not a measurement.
{"fragment": "Al(iPr-amd)(C2H5)", "formula": "AlC10H22N2", "abbreviations": {"iPr-amd": "N,N'-diisopropylacetamidinate, C8H17N2"}, "face": "η₂-CuAl(001)", "about": "Part of a network of reactions for the thermal atomic layer deposition of CuAl on itself. The slab was cut from the crystal at rev-vdW-DF2's lattice (a = 12.064, b = 4.085, c = 6.914 Å), and is 11.3 Å thick, with its lowest 70% of atoms held and Al and Cu outermost. That cell is monoclinic, with β = 124.9°. In rev-vdW-DF2 it had the lowest surface energy of 43 endings of 6 low-index faces that aren't polar, each in its smallest cell, at chemical potentials midway between those of the film's equilibria with its two neighbouring solids. In rev-vdW-DF2's tests of this slab with Cl, CO and an adatom, a finer k-mesh than the energies' moved an energy of adsorption by up to 0.02 eV (1.6%), a wider cell (where the site was the same) by 0.01 eV (1.1%), and more held layers by 0.05 eV (3.6%), where the percentages are of those energies' mean size. The film is taken to be this form of the crystal, though it may grow in another, or be amorphous.", "method": "Plane-wave PAW DFT. rev-vdW-DF2 made the structures and vibrations, from starts that learned potentials proposed, and r²SCAN+rVV10, optB88-vdW and RPBE are single points on those structures. optB88-vdW is close kin to rev-vdW-DF2, so their agreement shows little, and RPBE has no dispersion, so it binds large fragments too weakly. A star marks what is adsorbed. Each fragment is alone in its cell on a clean face, where a film that grows is crowded and rough. Energies are electronic, with no zero-point energy unless they say so. The slab is Al72Cu66, with its lowest 96 atoms held, in a cell of 1.48 nm² by 30 Å, with a dipole correction. Its k-mesh is 2×2 shifted for structures and 3×3 shifted for energies, which are extrapolated from a Gaussian smearing of 0.2 eV. Each energy had a search for lower electronic states. rev-vdW-DF2's also tested for a magnet, and the other methods have spin only where it found one. Free molecules and solids were relaxed in rev-vdW-DF2 too, in cells and meshes of their own, and each method has one cutoff for them and the slab. Atoms count as bonded within 1.22 times the sum of their covalent radii plus 0.1 Å, and hollows of different stacking aren't told apart. Wavenumbers are with the slab held still, so by the reduced mass the stretch of a bond to one of its atoms is too low, by up to about half where that atom is much the lighter.", "search": "The learned potential PET-MAD relaxed 112 starts, which were made by docking it at random sites. It then tried 96 changes to the lowest. Another learned potential relaxed 144 more starts. DFT relaxed 5 of the proposed structures. Its state came from none of those searches' starts, but from a second search or a saddle's descent.", "known_errors": ["Against 9 binding energies of H, O and small molecules on Ru, Rh and Ir, derived from measurements, the mean absolute error was 0.33 eV (29% of the mean size) in rev-vdW-DF2, 0.49 (43%) in r²SCAN+rVV10, 0.33 (29%) in optB88-vdW and 0.29 (25%) in RPBE. In rev-vdW-DF2, all of them were too strong. RPBE's error is mostly that of NH₃ and two alkanes, which it binds too weakly or not at all. In rev-vdW-DF2, 7 differences between them of over 0.2 eV (0.61 on average) were 25% off, and 100% had the right sign. So rev-vdW-DF2 missed our pass mark (0.2 eV and 25%, with differences under 50% off and 85% right in sign). Trends between faces are barely tested. No measured case had a halogen, a precursor or a large ligand, or was on Mo or a compound.", "In all 26 whole reactions that were checked against tabulated enthalpies (of metal halides, carbonyls and RuO₄), all four methods put the way from the gaseous precursor to the film too far uphill, by a mean 1.6 to 1.9 eV a molecule (47% to 57% of the mean size). Their spread doesn't show this error, and how it's shared among the steps is unknown.", "A random 75 early fragments were searched again, about three times as hard and from another seed. In rev-vdW-DF2 that found a state over 0.1 eV lower (3% of a mean formation energy) in 6 of them, by at most 0.8 eV. The larger ones among them had had about 50 to 65 starts on PET-MAD, where later ones have 112."], "first_starts_that_became_something_else_on_PET-MAD": {"Al(iPr-amd)* + C2H5*": 2}, "formation_energy_eV": {"reaction": "Al(solid) + 10 CH4(g) + 2 NH3(g) → Al(iPr-amd)(C2H5)* + 12 H2(g)", "rev-vdW-DF2": 5.12, "r²SCAN+rVV10": 6.05, "optB88-vdW": 4.63, "RPBE": 9.3, "range": "4.67 eV, 74% of their mean size (1.42 eV without RPBE)", "signs": "agree"}, "in_rev-vdW-DF2": {"bonded": "Al to 2 Al and 1 Cu; C to 1 Al; N to 1 Al (×2)", "bonds_to_the_slab_Å": {"Al1–Cu(s)": [2.4], "Al1–Al(s)": [2.88, 2.89], "C13–Al(s)": [2.1], "N14–Al(s)": [2.01], "N25–Al(s)": [2.01]}, "own_bonds_Å": {"Al1–C2": 1.99, "C2–C5": 1.54, "Al1–C13": 2.53, "C9–C13": 1.53, "Al1–N14": 1.97, "C13–N14": 1.57, "N14–C15": 1.5, "C15–C17": 1.53, "C15–C21": 1.53, "Al1–N25": 1.97, "C13–N25": 1.57, "N25–C26": 1.5, "C26–C28": 1.53, "C26–C32": 1.53}, "bader_charge_e": -1.04, "bader_charges_e": {"Al1": 2.16, "C2": -0.65, "C5": 0.03, "C9": 0.02, "C13": -0.1, "N14": -1.46, "C15": 0.33, "C17": -0.0, "C21": 0.0, "N25": -1.46, "C26": 0.32, "C28": -0.0, "C32": 0.0}, "work_function_eV": {"clean": 4.1, "with_it": 3.48}, "d_band_centre_of_the_bonded_atoms_when_clean_eV": -3.42, "largest_move_of_a_slab_atom_Å": 0.52, "poses_and_their_eV_above_it_on_the_structures_mesh": [["Al to 2 Al and 1 Cu; C to 1 Al; N to 1 Al (×2)", 0.0], ["Al to 2 Al and 1 Cu; C to 1 Al; N to 1 Al (×2)", 0.1], ["Al to 2 Al and 1 Cu; C to 1 Al; N to 1 Al (×2)", 0.18], ["Al to 1 Al and 1 Cu; N to 1 Al", 0.6], ["Al to 1 Al and 1 Cu; N to 1 Al", 0.65]], "structure_Å": "Al1 0.00 0.00 2.17; C2 1.19 0.40 3.72; H3 2.10 -0.21 3.58; H4 1.54 1.44 3.58; C5 0.63 0.22 5.14; H6 1.37 0.47 5.91; H7 0.32 -0.82 5.32; H8 -0.25 0.85 5.32; C9 -3.33 -1.12 3.16; H10 -3.67 -2.17 3.09; H11 -2.89 -0.98 4.16; H12 -4.23 -0.50 3.09; C13 -2.39 -0.81 2.00; N14 -1.07 -1.66 2.07; C15 -0.95 -2.69 3.15; H16 -1.35 -2.26 4.08; C17 0.52 -3.04 3.41; H18 0.58 -3.77 4.23; H19 1.12 -2.17 3.68; H20 0.98 -3.50 2.52; C21 -1.71 -3.99 2.86; H22 -1.18 -4.56 2.07; H23 -2.74 -3.83 2.52; H24 -1.73 -4.63 3.75; N25 -1.85 0.67 2.07; C26 -2.39 1.57 3.15; H27 -2.44 0.98 4.08; C28 -1.43 2.73 3.40; H29 -1.35 3.38 2.51; H30 -1.82 3.35 4.22; H31 -0.42 2.40 3.68; C32 -3.78 2.14 2.85; H33 -4.50 1.38 2.52; H34 -4.19 2.63 3.75; H35 -3.70 2.91 2.07; Cu(s) 0.62 0.21 -0.13; Al(s) -0.32 -2.13 0.26; Al(s) -1.55 1.50 0.26; Al(s) -3.46 -1.17 0.22"}, "run_times": ["a search for a fragment's poses with the learned potential PET-MAD (173 atoms): 2,474 s on 16 vCPUs (AMD EPYC).", "relaxations with a learned potential, and not DFT (173 atoms): 35 s on one shared H100.", "rev-vdW-DF2 relaxation of a slab, 6 runs (138 to 173 atoms): 83 to 370 s each on 16 vCPUs (AMD EPYC, Intel Xeon).", "rev-vdW-DF2 single point on a slab, with a search for lower electronic states, 2 runs (138 atoms): 58 to 892 s each on 16 vCPUs (AMD EPYC, Intel Xeon).", "r²SCAN+rVV10 single point on a slab, with a search for lower electronic states, 2 runs (138 to 173 atoms): 311 to 422 s each on 16 vCPUs (AMD EPYC).", "optB88-vdW single point on a slab, with a search for lower electronic states, 2 runs (138 to 173 atoms): 142 to 238 s each on 16 vCPUs (AMD EPYC, Intel Xeon).", "RPBE single point on a slab, with a search for lower electronic states, 2 runs (138 to 173 atoms): 166 to 199 s each on 16 vCPUs (Intel Xeon).", "a run of the DFT code that needed more memory (173 atoms): 1,403 s on 16 vCPUs (Intel Xeon).", "rev-vdW-DF2 single point on a slab, with a search for lower electronic states (173 atoms): 475 s on 32 vCPUs (AMD EPYC).", "rev-vdW-DF2 force constants of an adsorbate by finite differences in the DFT code, 6 runs (173 atoms): 1,201 to 2,215 s each on 16 vCPUs (AMD EPYC, Intel Xeon)."]}